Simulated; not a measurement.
{"formula": "LaAuAl", "space_group": "Pnma", "property": "surface energy and work function", "of": {"face": "(0 0 1)", "termination": "La, with AuAl at 1.71 Å beneath it as cut"}, "method": {"name": "r²SCAN on a slab", "program": "dft", "known_error": "In our r²SCAN tests, work functions were 0.2 eV too low on average and up to 0.7 (37 faces of 16 crystals), and five elements' mean surface energies within 21% of measurement; compounds' are untested."}, "notes": ["The surface stress is rough: in our test on one face of a metal, it went from 0.8 to 1.9 N/m with the mesh and the thickness.", "The cut isn't flat, but goes round some atoms.", "The cut breaks 16.6 La–Al (3.38 to 3.48 Å), 16.6 La–Au (3.14 to 3.48 Å), 16.6 La–La (3.75 to 3.97 Å) and 5.5 Au–Al (2.71 Å) bonds per nm², for the two new faces together.", "The slab is bare and stoichiometric. A learned potential (PET-OMat) chose its cut and starting positions, from which r²SCAN relaxed it. A reconstruction may have been missed, and no other thickness was tried.", "The values leave out spin–orbit coupling.", "The remaining notes are on the crystal's structure and ground state.", "A real form can lie above another if it is made at high pressure or temperature. DFT can also misrank two forms, as r²SCAN puts rutile above anatase, and hcp Co above bcc."], "structure": {"cell": {"a": 7.731, "b": 4.67, "c": 7.696}, "sites": [["La", "4c", 0.0134, 0.25, 0.1903], ["Au", "4c", 0.3065, 0.25, 0.9081], ["Al", "4c", 0.1706, 0.25, 0.5832]], "relaxed_in": "r²SCAN", "starting_structure": "a calculated one from the Materials Project", "slab": {"atoms": 24, "thickness_A": 15.4, "surface_cell": {"a": 4.67, "b": 7.73, "gamma": 90.0}}}, "values": {"surface_energy_J_per_m2": 1.24, "work_function_eV": 1.85, "tensile_surface_stress_averaged_over_directions_N_per_m": 0.3, "outer_atoms_move_out_from_slab_middle_A": {"La": -0.34}}, "ground_state": {"method": "r²SCAN", "program": "dft", "energy_above_hull_meV_per_atom": 23, "magnetic_order": "none"}, "notes_on_the_results": {"notes": ["The remaining notes are on the crystal's structure and ground state.", "The crystal lies 23 meV per atom above another structure of this formula, one from OQMD in space group Imm2."]}, "run_times": {"this_property": ["The learned potential PET-OMat, first guess at the structure, which DFT may not use (12 atoms): 12 s on 4 vCPUs (Intel Xeon).", "The learned potential PET-OMat, screening and relaxations of candidate slabs, 3 runs (at most 112 atoms): from 46 s (1 face) to 4.3 min (15 faces) on 16 vCPUs (Intel Xeon), summing to 5.9 min.", "r²SCAN relaxation in a fixed cell, 4 runs (24 atoms, cell with vacuum): from 39 s (40 k-points, 4 steps) to 92 s (40 k-points, 6 steps) on 16 vCPUs (AMD EPYC), summing to 4.1 min.", "r²SCAN single point, 7 runs: from 16 s (12 atoms, 756 k-points) to 85 s (24 atoms, 96 k-points, cell with vacuum) on 16 vCPUs (AMD EPYC), summing to 5.3 min.", "Together these used 4.1 vCPU-hours.", "These runs were for 4 cuts of its faces together."]}}